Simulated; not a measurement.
{"formula": "Na2TiGeS5", "space_group": "Cmc2_1", "property": "relaxed structure and formation energy", "method": {"name": "r²SCAN", "program": "dft", "known_error": "On compounds other than oxides and halides in our tests, it missed measured formation enthalpies by 0.06 eV per atom and volumes by 1.6% on average. Its competing phases and elements may have used any of our builds. Put on one zero, their energies agreed within 0.13 meV per atom in nine of ten, but about one magnetic run in fifty ended in another state."}, "notes": ["A learned potential took the relaxation's first steps, and DFT finished it. No distortion of lower symmetry was looked for, except any that an order of spins or orbitals brings, so the crystal may be unstable against one.", "The hull is built from a list of measured and predicted phases of these elements, in the same method. Most of those were relaxed by a learned potential and then loosely by DFT, which in a few left the potential's cell as it was.", "In our tests the cohesive energies of 22 transition metals missed by 0.4 eV per atom on average, and a compound carries its elements' errors in proportion.", "A label such as Na1 counts that element's sites, in the structure's order.", "Our list of phases has no other structure of this formula, so none was compared.", "The gap in r²SCAN is typically 20 to 30% too narrow, by our tests."], "structure": {"cell": {"a": 3.57, "b": 17.133, "c": 12.598}, "sites": [["Na", "4a", 0, 0.1074, 0], ["Na", "4a", 0, 0.1255, 0.3491], ["Ti", "4a", 0, 0.2272, 0.6232], ["Ge", "4a", 0, 0.4325, 0.2398], ["S", "4a", 0, 0.052, 0.6274], ["S", "4a", 0, 0.2848, 0.9984], ["S", "4a", 0, 0.3038, 0.2626], ["S", "4a", 0, 0.3508, 0.6653], ["S", "4a", 0, 0.4943, 0.3862]], "relaxed_in": "r²SCAN", "before_relaxation": {"source": "a calculated one from the Alexandria database", "space_group": "Cmc2_1", "cell": {"a": 3.592, "b": 17.293, "c": 12.748}, "sites": [["Na", "4a", 0, 0.1079, 0], ["Na", "4a", 0, 0.1239, 0.3477], ["Ti", "4a", 0, 0.2266, 0.6214], ["Ge", "4a", 0, 0.4302, 0.2396], ["S", "4a", 0, 0.0546, 0.6268], ["S", "4a", 0, 0.2856, 0.9981], ["S", "4a", 0, 0.3019, 0.2607], ["S", "4a", 0, 0.3497, 0.6643], ["S", "4a", 0, 0.4929, 0.3849]]}}, "values": {"formation_energy_eV_per_atom": -1.136, "energy_above_hull_meV_per_atom": 32, "cohesive_energy_eV_per_atom": 3.97, "band_gap_eV": 1.39, "gap_is_direct": true, "least_direct_gap_eV": 1.39, "density_g_per_cm3": 2.82, "volume_Å3_per_atom": 21.41, "magnetic_order": "none", "dimensions_of_bonding": 3, "is_polar": true, "nearest_neighbours_Å": {"Ge–S": 2.13, "Ti–S": 2.18, "Na–S": 2.83}, "neighbours": {"Na1": "6 S at 2.83 to 3.17 Å", "Na2": "7 S at 2.91 to 3.24 Å [1 more S at 3.73 Å]", "Ti": "6 S (5 at 2.18 to 2.56 and 1 at 3.00 Å) [TiS₆ octahedron, uneven bonds, angles 77 to 104°]", "Ge": "4 S (1 at 2.13, 1 at 2.22 and 2 at 2.29 Å) [GeS₄ tetrahedron, angles 101 to 119°]", "S1": "2 Ge at 2.29 Å (102° apart), 1 Ti at 3.00 Å and 1 Na at 3.17 Å", "S2": "2 Ti at 2.39 Å (97° apart) and 3 Na (2 at 3.01 and 1 at 3.04 Å)", "S3": "1 Ge at 2.22 Å, 2 Ti at 2.56 Å and 1 Na at 3.24 Å", "S4": "1 Ti at 2.18 Å and 4 Na (2 at 2.83 and 2 at 2.95 Å)", "S5": "1 Ge at 2.13 Å and 4 Na (2 at 2.88 and 2 at 2.91 Å)"}, "shortest_distances_of_other_pairs_Å": {"Na–Na": 3.57, "Ti–Ti": 3.57, "Ge–Ge": 3.57, "Ti–Ge": 3.58, "Na–Ti": 3.69, "Na–Ge": 3.79}, "lowest_mixture_of_other_formulas": [{"formula": "Na2GeS3", "space_group": "P2_1/c", "share_of_atoms": 0.588, "formation_energy_eV_per_atom": -1.001, "structure_is_from": "the Materials Project"}, {"formula": "NaTi8S16", "space_group": "P-3m1", "share_of_atoms": 0.327, "formation_energy_eV_per_atom": -1.533, "structure_is_by_analogy": true}, {"formula": "Na2Ge2S5", "space_group": "Pna2_1", "share_of_atoms": 0.059, "formation_energy_eV_per_atom": -0.816, "structure_is_by_analogy": true}, {"formula": "TiS3", "space_group": "P2_1/m", "share_of_atoms": 0.026, "formation_energy_eV_per_atom": -1.132, "structure_is_from": "the Materials Project"}], "energy_above_that_mixture_meV_per_atom": 32}, "notes_on_the_results": {"notes": ["Through its 6 S, Na1 shares edges with 4 Na and 2 Ti, and corners with 6 Na (Na–S–Na 121 to 158°), 1 Ti and 4 Ge. Through its 7 S, Na2 shares faces with 2 Na, edges with 2 Na and 3 Ti, and corners with 6 Na, 2 Ti and 3 Ge. Through its 6 S, Ti shares edges with 5 Na, 2 Ti and 2 Ge, and corners with 3 Na. Through its 4 S, Ge shares edges with 2 Ti, and corners with 7 Na and 2 Ge (Ge–S–Ge 102°).", "The formation energy is relative to bcc Na, ω-Ti (lower in r²SCAN than its usual form), diamond Ge and orthorhombic S₈.", "The Na₂Ge₂S₅ in the mixture lies 7 meV per atom below a measured form, which is in space group Cmcm (COD 1538474).", "No moments survive from a start with parallel spins.", "The band gap is direct, at the zone-boundary point k = (0, 1, 0). The conduction bands are as low at Γ, to within 0.01 eV. Here k is in the reciprocal axes of the conventional cell."]}, "run_times": {"relaxation_and_ground_state": ["The learned potential PET-MAD, first guess at the structure, which DFT may not use (18 atoms): 9 s on 4 vCPUs (AMD EPYC).", "r²SCAN single point, 2 runs (18 atoms): 24 s (40 k-points, spin-polarised) and 39 s (135 k-points) on 4 vCPUs.", "r²SCAN relaxation (18 atoms, 40 k-points, 9 steps): 14 s on 16 vCPUs (Intel Xeon).", "r²SCAN single point with band energies (18 atoms, 40 k-points, bands at 49 k-points): 15 s on 16 vCPUs (Intel Xeon).", "r²SCAN single point with band energies (18 atoms, 40 k-points, bands at 8 k-points): 19 s on 4 vCPUs (Intel Xeon).", "Together these used 14 vCPU-minutes."]}}